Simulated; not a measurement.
{"formula": "TiCo3Ga2", "space_group": "P-3m1", "property": "magnetic moments under pressure", "method": {"name": "r²SCAN, from cells of slightly less and more volume with the shape and atoms relaxed, at 0 K", "program": "dft", "known_error": "In our tests of r²SCAN on three strongly magnetic metals, the net moment's fall with pressure was within 12% of the measured one in two of them, but three times too small in YFe₂, and in 29 crystals whose d ln m/d ln V was 1 or more, another meta-GGA found no magnetic order in half, and typically differed by a factor of two in the rest."}, "notes": ["The remaining notes are on the crystal's structure and ground state.", "r²SCAN puts the magnetic metals Cr, Fe and Co too low in energy beside many of their compounds, so one that has been made can seem unstable, most of all where that element is among its competing phases.", "r²SCAN can give a metal moments that are too large, or that the real one lacks, and can choose the wrong order."], "caution": "The crystal's structure or ground state is in some doubt; see the notes after the results.", "structure": {"cell": {"a": 4.092, "c": 10.011}, "sites": [["Ti", "2d", "1/3", "2/3", 0.1683], ["Co", "2c", 0, 0, 0.2526], ["Co", "2d", "1/3", "2/3", 0.4182], ["Co", "2d", "1/3", "2/3", 0.9165], ["Ga", "1a", 0, 0, 0], ["Ga", "1b", 0, 0, 0.5], ["Ga", "2d", "1/3", "2/3", 0.669]], "relaxed_in": "r²SCAN", "starting_structure": "a calculated one from the Alexandria database"}, "values": {"log_moment_slope_with_log_volume": 2.17, "hydrostatic_bulk_modulus_GPa": 175}, "ground_state": {"method": "r²SCAN", "program": "dft", "energy_above_hull_meV_per_atom": 8, "magnetic_order": "antiferromagnetic"}, "notes_on_the_results": {"notes": ["With 2% less and more volume (steps of 0.02 in ln V), and the shape and atoms relaxed, in the same magnetic order, the pressure changes by +3.68 and −3.33 GPa, which is a bulk modulus of 175 GPa. Each 1% of volume changes a by 0.33% and c by 0.34%.", "The integral of the spin density's size, which is 0.59 μB per atom, changes by −4.30% when squeezed and by +4.40% when stretched, so d ln m/d ln V is 2.17.", "The remaining notes are on the crystal's structure and ground state.", "In its magnetic order, a distortion strains the crystal by up to 2.5% and shifts atoms by up to 0.02 Å, which is averaged out in the structure that is given."]}, "run_times": {"this_property": ["r²SCAN relaxation in a fixed cell, 7 runs (24 atoms, 288 k-points, spin-polarised): from 64 s (2 steps) to 1.8 min (3 steps) on 16 vCPUs, summing to 10 min."]}}